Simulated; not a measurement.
{"material": "amorphous SiO₂/largely crystalline HfO₂ with an oxide layer of 75% Ga and 25% Al", "family": "dipole layers between amorphous silica and largely crystalline hafnia", "design": {"dopant": "Al", "codopant": "Ga", "share": 75}, "added_cations_1e14_per_cm2": {"Al": 1.81, "Ga": 5.44}, "method": "Learned potentials made this structure. NEP89 quenched the two films, and PET-MAD relaxed them, and then, with every mass set to 25 u, melted the middle of the stack at 5000 K, held it at 3200 K for 4.5 ps, cooled it to 1400 K in 9 ps and then to 100 K, and relaxed it. r²SCAN at 500 eV (PAW, Γ point, dipole correction) then relaxed it for up to 12 steps, towards 0.12 eV/Å. Atoms tagged 0 stayed where the potentials put them, and those tagged 2 moved as one body. The undoped stacks' and crystalline oxides' values were calculated beforehand in the DFT code, with the same PAW files. A threshold shift is the vacuum step of a blank, which is the same stack with a layer of HfO₂, less this stack's.", "check_against_measurements": "This method missed its check: for six elements, differences between mean shifts were 0.32 V off, where 0.25 was allowed and predicting no change gives 0.44. That supports a large change's direction, and not its size. The other quantities are unchecked. Measured with Al alone, in other stacks: +40 mV for each 10¹⁴/cm² (Suarez-Segovia et al., IEEE Electron Device Letters), and +0.12 V for 0.56 nm of its oxide (Zheng et al., IEEE Transactions on Electron Devices, 2022). No measured shift was compared for Ga.", "limits": "There is no silicon channel, gate metal or fixed charge, and the layer was put at the interface by hand. The potentials have no explicit long-range electrostatics. PET-MAD's energies favour large dipoles more than r²SCAN's do, so it probably exaggerates differences between layers. The slab's free faces can set its gap. The melt's height is fixed by an assumed volume for each oxide, which the added thickness mostly repeats.", "note": "This is one small glass. Its step scatters from glass to glass by 0.6 to 1.2 V, depending on the layer, so only the mean of many is a prediction. A state's shares are as the DFT code divides it among the atoms, and another division would give other shares.", "zero_of_the_shifts": "The blank only adds HfO₂ to HfO₂, which should shift nothing, yet its vacuum step lies 0.26 ± 0.05 V from that of the stack with no layer, for an unknown cause. So the zero of these shifts is unsure by about that much, and those from the blank were mostly more negative than the measured ones.", "threshold_shift_of_all_cells_V": {"mean": 0.098, "standard_error": 0.073, "cells": 128, "mean_from_the_stack_with_no_layer": 0.363}, "r2SCAN": {"vacuum_step_hafnia_less_silica_eV": -1.721, "slab_gap_eV": 4.342, "highest_filled_state_shares": {"O": 0.94, "Si": 0.01, "Hf": 0.05, "Ga": 0.0, "Al": 0.0}, "lowest_empty_state_shares": {"O": 0.54, "Si": 0.03, "Hf": 0.27, "Ga": 0.15, "Al": 0.01}, "threshold_shift_V": 0.954, "largest_force_left_eV_per_angstrom": 0.818, "dopants": {"Al": {"effective_coordination_number": 4.36, "oxygen_bond_angstrom": 1.796, "share_of_its_oxygens_on_Si": 0.56, "share_of_its_oxygens_on_Hf": 0.56}, "Ga": {"effective_coordination_number": 4.43, "oxygen_bond_angstrom": 1.91, "share_of_its_oxygens_on_Si": 0.36, "share_of_its_oxygens_on_Hf": 0.64}}, "Si_O_Si_bridges": 42, "oxygens_on_one_Si": 13, "O_O_bonds": 0}, "structure_from_the_learned_potentials": {"cell_angstrom": [10.5, 10.5, 29.0], "elements": "O Si Si O O Si Si O O Si O O O O O O Si Si O O O O O Si O O O O O Si O O Si Si Si O O O O O Si O Si O O Si O Si O O O O O O Si Si Si O Si O Si O O O O O Si Si Si O O O O O Hf O O O O O Hf O Hf O Hf O O O O Hf O O O O O Hf O Hf Hf O Hf O O Hf Hf O O O O Hf O O Hf O O Hf Hf O Hf Hf O Hf Hf O O O Hf O O O O Hf O Hf O O Hf Hf O O O O O O O O O Ga O Al Ga O Ga O O O O O Ga Ga O Al Ga O", "tags": "10001001011011011111001100001111101001110010110010011001110010110010011122221221212122121122222112222121121211221221121211111121211221122211111111111111111111111111", "positions_angstrom": [[1.592, 2.693, 11.311], [0.858, 0.258, 6.794], [0.683, 7.931, 6.446], [0.767, 7.976, 8.076], [5.808, 3.856, 12.155], [5.648, 7.048, 6.701], [1.409, 3.101, 6.859], [3.832, 6.468, 10.578], [6.904, 7.275, 5.648], [1.431, 3.069, 12.919], [0.314, 8.975, 12.543], [8.52, 2.298, 8.321], [10.416, 2.748, 13.416], [6.219, 9.759, 12.488], [2.857, 6.079, 8.166], [2.559, 10.253, 12.731], [2.415, 7.837, 16.023], [5.679, 4.749, 13.523], [10.165, 6.853, 10.943], [1.901, 8.84, 10.443], [10.346, 3.455, 6.601], [1.143, 9.414, 5.912], [1.752, 4.641, 13.201], [9.851, 8.414, 11.298], [4.306, 6.373, 6.045], [8.108, 4.556, 7.1], [7.948, 8.412, 7.733], [8.141, 2.042, 5.848], [8.342, 8.61, 11.785], [8.127, 3.014, 9.728], [8.498, 4.456, 16.577], [1.467, 5.05, 10.093], [4.638, 7.06, 11.818], [8.178, 8.204, 6.112], [6.838, 8.832, 11.279], [1.36, 10.481, 8.317], [1.685, 6.778, 5.918], [2.528, 2.202, 13.787], [6.575, 9.442, 9.79], [2.148, 6.44, 15.188], [8.206, 0.493, 6.402], [6.148, 6.028, 7.849], [6.224, 2.308, 11.86], [6.993, 0.261, 7.497], [2.011, 7.199, 12.69], [2.11, 8.748, 12.1], [1.627, 2.932, 8.446], [8.802, 3.104, 6.925], [9.994, 9.342, 9.971], [5.395, 8.51, 7.43], [6.852, 3.969, 9.351], [9.415, 3.977, 10.139], [3.946, 8.555, 12.042], [9.749, 0.4, 6.916], [2.838, 5.842, 6.572], [1.964, 3.469, 9.941], [9.173, 5.582, 10.59], [8.325, 5.37, 11.929], [6.639, 9.308, 8.165], [1.596, 1.596, 6.226], [1.407, 6.126, 13.767], [2.412, 4.269, 6.286], [6.136, 7.388, 11.322], [7.501, 2.059, 10.854], [9.667, 7.594, 5.923], [8.064, 9.692, 5.407], [2.998, 5.501, 9.65], [0.899, 9.18, 9.167], [7.376, 5.182, 8.417], [8.342, 6.135, 9.302], [6.957, 1.938, 13.307], [3.546, 3.95, 9.785], [4.532, 6.541, 21.782], [4.202, 8.29, 23.592], [3.053, 10.04, 23.167], [7.01, 4.791, 23.546], [9.073, 1.913, 16.066], [9.455, 8.293, 23.59], [7.053, 10.044, 21.587], [9.53, 8.566, 15.97], [0.389, 1.291, 22.06], [7.071, 5.158, 14.282], [5.646, 4.79, 22.068], [0.628, 0.579, 15.027], [3.056, 3.04, 23.164], [1.758, 4.796, 23.542], [4.914, 3.879, 14.685], [7.059, 6.535, 21.585], [6.073, 3.229, 17.748], [7.118, 9.863, 19.374], [4.529, 3.041, 21.773], [4.528, 10.043, 21.782], [9.78, 6.544, 21.777], [1.757, 1.291, 23.533], [9.454, 4.796, 23.593], [1.922, 9.943, 19.472], [3.148, 8.218, 19.526], [8.309, 6.541, 23.17], [5.644, 1.293, 22.071], [9.452, 1.286, 23.588], [8.308, 3.042, 23.175], [3.47, 1.25, 16.088], [1.804, 3.045, 21.58], [1.904, 3.18, 19.466], [4.771, 1.287, 17.679], [7.059, 3.041, 21.588], [3.524, 0.347, 18.853], [9.78, 3.045, 21.784], [0.853, 1.341, 19.863], [10.091, 1.363, 17.798], [9.774, 10.041, 21.772], [7.013, 8.29, 23.538], [9.97, 8.481, 17.876], [1.804, 10.038, 21.579], [1.808, 6.54, 21.58], [7.099, 3.184, 19.557], [4.643, 8.056, 18.166], [4.198, 1.295, 23.592], [4.523, 4.794, 18.405], [3.056, 6.54, 23.168], [0.552, 4.71, 19.913], [9.656, 4.615, 18.182], [1.8, 6.612, 19.223], [3.603, 2.93, 18.304], [0.687, 3.154, 17.81], [0.586, 8.324, 19.883], [0.395, 4.795, 22.065], [10.39, 6.429, 18.144], [1.761, 8.293, 23.537], [8.819, 0.062, 14.072], [5.682, 4.616, 20.021], [8.307, 10.04, 23.169], [7.01, 1.295, 23.547], [6.824, 0.338, 14.292], [5.889, 8.295, 19.977], [4.2, 4.786, 23.587], [0.393, 8.294, 22.062], [5.642, 8.292, 22.068], [8.773, 10.414, 18.38], [6.18, 1.299, 19.745], [8.244, 8.066, 19.017], [8.811, 2.619, 18.769], [1.825, 8.971, 14.958], [5.885, 6.444, 18.189], [8.14, 5.026, 19.454], [4.692, 0.472, 14.072], [3.008, 4.915, 19.748], [10.38, 9.354, 14.582], [3.926, 8.371, 16.3], [4.415, 10.388, 12.395], [8.697, 5.541, 13.655], [0.742, 10.224, 17.845], [7.47, 2.975, 16.395], [3.364, 6.301, 17.789], [5.8, 9.864, 17.838], [4.955, 1.369, 11.552], [10.287, 6.252, 14.016], [4.793, 6.068, 13.091], [2.424, 0.293, 14.667], [4.196, 2.248, 14.657], [6.366, 1.482, 15.944], [9.788, 1.541, 14.488], [7.19, 6.648, 19.582], [1.54, 7.934, 17.392]]}, "structure_after_r2SCAN": {"cell_angstrom": [10.5, 10.5, 29.0], "elements": "O Si Si O O Si Si O O Si O O O O O O Si Si O O O O O Si O O O O O Si O O Si Si Si O O O O O Si O Si O O Si O Si O O O O O O Si Si Si O Si O Si O O O O O Si Si Si O O O O O Hf O O O O O Hf O Hf O Hf O O O O Hf O O O O O Hf O Hf Hf O Hf O O Hf Hf O O O O Hf O O Hf O O Hf Hf O Hf Hf O Hf Hf O O O Hf O O O O Hf O Hf O O Hf Hf O O O O O O O O O Ga O Al Ga O Ga O O O O O Ga Ga O Al Ga O", "tags": "10001001011011011111001100001111101001110010110010011001110010110010011122221221212122121122222112222121121211221221121211111121211221122211111111111111111111111111", "positions_angstrom": [[1.556, 2.583, 11.207], [0.858, 0.258, 6.794], [0.683, 7.931, 6.446], [0.767, 7.976, 8.076], [5.57, 3.628, 11.974], [5.648, 7.048, 6.701], [1.409, 3.101, 6.859], [3.812, 6.41, 10.557], [6.904, 7.275, 5.648], [1.282, 2.993, 12.773], [0.249, 8.885, 12.413], [8.52, 2.298, 8.321], [10.215, 2.717, 13.125], [6.155, 9.632, 12.484], [2.857, 6.079, 8.166], [2.467, 10.15, 12.671], [2.292, 7.853, 15.696], [5.412, 4.48, 13.346], [10.084, 6.716, 10.982], [1.917, 8.806, 10.39], [10.346, 3.455, 6.601], [1.143, 9.414, 5.912], [1.657, 4.537, 13.078], [9.776, 8.287, 11.204], [4.306, 6.373, 6.045], [8.108, 4.556, 7.1], [7.948, 8.412, 7.733], [8.141, 2.042, 5.848], [8.289, 8.512, 11.695], [8.07, 2.966, 9.73], [8.754, 4.497, 15.72], [1.476, 5.003, 10.092], [4.645, 7.001, 11.762], [8.178, 8.204, 6.112], [6.793, 8.787, 11.24], [1.36, 10.481, 8.317], [1.685, 6.778, 5.918], [2.262, 2.057, 13.685], [6.55, 9.454, 9.777], [2.064, 6.405, 14.992], [8.206, 0.493, 6.402], [6.148, 6.028, 7.849], [6.092, 2.1, 11.704], [6.993, 0.261, 7.497], [1.938, 7.09, 12.535], [2.045, 8.653, 12.036], [1.627, 2.932, 8.446], [8.802, 3.104, 6.925], [9.969, 9.261, 9.921], [5.395, 8.51, 7.43], [6.852, 3.969, 9.351], [9.279, 3.915, 10.342], [3.896, 8.453, 12.031], [9.749, 0.4, 6.916], [2.838, 5.842, 6.572], [1.98, 3.437, 9.919], [8.982, 5.504, 10.788], [8.199, 5.355, 12.193], [6.639, 9.308, 8.165], [1.596, 1.596, 6.226], [1.295, 6.036, 13.6], [2.412, 4.269, 6.286], [6.099, 7.34, 11.189], [7.368, 1.911, 10.705], [9.667, 7.594, 5.923], [8.064, 9.692, 5.407], [2.99, 5.455, 9.626], [0.899, 9.18, 9.167], [7.376, 5.182, 8.417], [8.249, 6.083, 9.437], [6.892, 1.804, 13.135], [3.558, 3.909, 9.758], [4.421, 6.478, 21.211], [4.091, 8.227, 23.022], [2.942, 9.977, 22.596], [6.9, 4.728, 22.975], [8.45, 1.847, 15.419], [9.344, 8.23, 23.019], [6.942, 9.981, 21.016], [9.249, 8.414, 15.593], [0.279, 1.228, 21.489], [6.84, 4.429, 14.217], [5.535, 4.727, 21.497], [0.195, 0.649, 14.975], [2.945, 2.977, 22.593], [1.648, 4.733, 22.972], [4.395, 3.801, 14.408], [6.948, 6.472, 21.014], [6.138, 3.58, 17.169], [7.06, 9.812, 18.802], [4.418, 2.978, 21.203], [4.417, 9.98, 21.211], [9.67, 6.481, 21.206], [1.646, 1.228, 22.962], [9.343, 4.733, 23.022], [1.785, 9.789, 18.909], [3.026, 8.036, 19.229], [8.198, 6.478, 22.599], [5.533, 1.23, 21.5], [9.341, 1.223, 23.017], [8.197, 2.979, 22.604], [3.138, 1.03, 15.85], [1.693, 2.982, 21.009], [1.803, 3.07, 18.891], [4.673, 1.104, 17.282], [6.949, 2.978, 21.018], [3.604, -0.256, 18.245], [9.669, 2.982, 21.214], [0.9, 1.246, 19.331], [9.925, 1.285, 16.972], [9.663, 9.978, 21.201], [6.902, 8.227, 22.968], [9.844, 8.413, 17.446], [1.693, 9.975, 21.008], [1.697, 6.477, 21.009], [7.078, 3.182, 18.936], [4.45, 8.124, 17.756], [4.088, 1.232, 23.021], [4.462, 4.781, 17.859], [2.945, 6.477, 22.597], [0.443, 4.603, 19.315], [9.669, 4.554, 17.565], [1.738, 6.512, 18.761], [3.631, 2.754, 17.924], [0.628, 3.025, 17.184], [0.433, 8.257, 19.384], [0.284, 4.732, 21.494], [10.377, 6.37, 17.561], [1.65, 8.23, 22.966], [8.663, -0.116, 13.634], [5.638, 4.6, 19.467], [8.196, 9.977, 22.598], [6.899, 1.232, 22.976], [6.676, 0.278, 14.259], [5.768, 8.314, 19.43], [4.09, 4.723, 23.016], [0.283, 8.231, 21.491], [5.531, 8.229, 21.497], [8.666, 10.391, 17.794], [6.075, 1.283, 19.069], [8.161, 8.013, 18.58], [8.766, 2.611, 18.09], [1.487, 8.96, 14.737], [5.746, 6.482, 17.689], [8.107, 5.013, 18.773], [4.658, 0.406, 13.901], [2.919, 4.802, 19.182], [10.084, 9.218, 14.231], [3.79, 8.423, 15.843], [4.334, 10.239, 12.316], [8.7, 5.148, 13.954], [0.562, 10.181, 17.346], [7.144, 3.246, 15.622], [3.284, 6.312, 17.316], [5.887, 9.746, 17.184], [4.856, 1.14, 11.363], [10.219, 6.164, 13.881], [4.875, 5.984, 13.007], [2.024, 0.282, 14.534], [4.007, 2.054, 14.524], [5.865, 1.626, 15.633], [9.426, 1.447, 13.979], [7.07, 6.573, 19.022], [1.53, 8.032, 17.134]]}, "run_times": ["melt and quench of 2 cells with the learned potential PET-MAD, 64 runs (164 atoms): 2,758 to 4,999 s each on 4 vCPUs (AMD EPYC, Intel Xeon).", "r²SCAN relaxation, 128 runs (164 atoms): 114 to 558 s each on 16 vCPUs (AMD EPYC, Intel Xeon).", "HSE06 single point, 4 runs (164 atoms): 427 to 525 s each on 16 vCPUs (AMD EPYC)."]}